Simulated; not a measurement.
{"formula": "TlAlO2", "space_group": "Fd-3m", "property": "refractive index and optical absorption", "method": {"name": "r²SCAN with spin–orbit coupling, by independent particles, with the shift that would give HSE06's gap without the coupling, and without excitons, local fields or phonons", "program": "dft", "known_error": "In our tests it missed 15 measured gaps of compounds of Tl, Pb or Bi by 0.4 eV on average, mostly too low, and eight refractive indices were 4% too high."}, "notes": ["Each transition is smeared by 0.1 eV, which limits how well an onset is placed.", "The remaining notes are on the crystal's structure and ground state.", "A real form can lie above another if it is made at high pressure or temperature. DFT can also misrank two forms, as r²SCAN puts rutile above anatase, and hcp Co above bcc.", "The gap in r²SCAN is typically 20 to 30% too narrow, by our tests.", "With spin–orbit coupling a gap in r²SCAN is usually too narrow, so it needn't be nearer the real one than the gap without."], "caution": "The crystal's structure or ground state is in some doubt; see the notes after the results.", "structure": {"origin_choice": 2, "cell": {"a": 7.997}, "sites": [["Tl", "8a", 0.125, 0.125, 0.125], ["Al", "8b", 0.375, 0.375, 0.375], ["O", "16d", 0.5, 0.5, 0.5]], "relaxed_in": "r²SCAN", "starting_structure": "a measured one from the Crystallography Open Database"}, "values": {"refractive_index_at_long_wavelengths": 2.17, "electronic_permittivity": 4.72, "refractive_index_at_589_nm": 2.29, "abbe_number": 13, "onset_of_direct_absorption_at_1_per_μm_eV": 3.43, "onset_above_band_gap_eV": 0.63, "onset_of_direct_absorption_at_10_per_μm_eV": 4.06, "direct_absorption_at_589_nm_per_μm": 0, "efficiency_of_an_ideal_solar_cell_0.5_μm_thick_by_direct_absorption_percent": 1.3}, "ground_state": {"method": "r²SCAN", "program": "dft", "energy_above_hull_meV_per_atom": 58, "magnetic_order": "none"}, "notes_on_the_results": {"notes": ["Every transition is moved up by 0.82 eV, which without the coupling would make the least direct gap 3.71 eV, as in HSE06. The coupling narrows r²SCAN's least direct gap by 0.88 eV, to 2.01 eV, which the shift makes 2.83 eV. It narrows r²SCAN's band gap by 0.64 eV, and the same change turns the 3.44 eV in HSE06 into 2.81 eV.", "Direct absorption that is under 1 per μm, but can still matter in a thick piece, begins at the least direct gap of 2.83 eV.", "Up to 10 eV, the mean ε₂, smoothed, has peaks of 9.0 at 4.7 eV, 4.6 at 6.8 eV, 3.9 at 8.2 eV and 3.6 at 9.1 eV.", "Sunlight (AM1.5G) offers 3.0 mA/cm² above the band gap of 2.81 eV, of which a film 500 nm thick on a mirror, with no reflection at its front, absorbs 0.6. With only the radiative loss of a perfect absorber with that gap, a film's efficiency would be 1.3%.", "Without the coupling, by the same functional and shift, absorption would reach 1 per μm at 3.71 eV, which is 0.27 eV above its band gap of 3.44 eV; the index at 589 nm would be 2.23; the Abbe number would be 15.4; a film's efficiency would be 0.4%.", "The remaining notes are on the crystal's structure and ground state.", "Its volume ends 7% larger than in the measured structure from which it began, which is beyond the usual error.", "The crystal's relaxation began in space group R-3m with 8 atoms in the primitive cell, and ended within 0.03 Å of the higher symmetry of space group Fd-3m.", "The crystal lies 58 meV per atom above another structure of this formula, one from Alexandria in space group R32."]}, "run_times": {"this_property": ["r²SCAN single point (8 atoms, 7×7×7 k-mesh): 8 s on 4 vCPUs (AMD EPYC).", "HSE06 single point with band energies (8 atoms, 4×4×4 k-mesh, bands at 4 k-points): 11 s on 16 vCPUs (AMD EPYC).", "r²SCAN+SOC single point with band energies (8 atoms, 4×4×4 k-mesh, with a search for the band edges over many further k-points): 5 s on 16 vCPUs (AMD EPYC).", "r²SCAN+SOC single point with independent-particle optics (8 atoms, 5×5×5 k-mesh, 25×25×25 k-mesh for the optics, 54 empty bands): 20 min on 16 vCPUs (AMD EPYC).", "r²SCAN single point with independent-particle optics (8 atoms, 5×5×5 k-mesh, 25×25×25 k-mesh for the optics, 27 empty bands): 95 s on 16 vCPUs (AMD EPYC).", "r²SCAN single point with independent-particle optics (8 atoms, 5×5×5 k-mesh, 27 empty bands): 1.9 min on 4 vCPUs (AMD EPYC).", "Together these used 5.9 vCPU-hours."]}}